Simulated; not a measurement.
{"formula": "YHfSn", "space_group": "P4/nmm", "property": "magnetic ground state among collinear orders", "method": {"name": "r²SCAN", "program": "dft", "known_error": "On metals with no moment on V to Ni or in an f shell in our tests, it told rightly whether a magnet has a net moment or is an antiferromagnet in 4 of 7, gave moments to 7 of 18 that have no magnetic order, and made weak magnets' moments several times too large. Its competing phases and elements may have used any of our builds. Put on one zero, their energies agreed within 0.13 meV per atom in nine of ten, but about one magnetic run in fifty ended in another state."}, "notes": ["The moments are spins alone, and a site's is that within a sphere whose radius is about 0.4 of its atom's shortest bond."], "caution": "Some of these results are doubtful; see the notes after them.", "structure": {"origin_choice": 2, "cell": {"a": 4.356, "c": 8.166}, "sites": [["Y", "2c", 0.25, 0.25, 0.3383], ["Hf", "2a", 0.75, 0.25, 0], ["Sn", "2c", 0.25, 0.25, 0.7353]], "relaxed_in": "r²SCAN", "starting_structure": "a calculated one from the Open Quantum Materials Database"}, "values": {"magnetic_order": "ferromagnetic", "kind_of_order_is_decided_in_this_method": false, "net_moment_μB_per_formula_unit": 0.07, "magnetisation_T": 0.011, "site_moments_μB": {"Hf": 0.07}, "spin_polarisation_at_fermi_level_percent": -14, "with_spin_orbit": {"sizes_of_spin_moments_μB": {"Hf": 0.23}, "net_spin_moment_μB_per_formula_unit": 0.29}, "without_it_on_the_same_k_points": {"sizes_of_spin_moments_μB": {"Hf": 0.23}, "net_spin_moment_μB_per_formula_unit": 0.28}, "list_of_orders": [{"order": "parallel spins (0.2 μB on Hf)", "energy_meV_per_magnetic_atom": 0}, {"order": "spins opposed in all of the Hf–Hf pairs at 8.17 Å (0.2 μB on Hf)", "energy_meV_per_magnetic_atom": 2.0}, {"order": "no moments", "energy_meV_per_magnetic_atom": 2.8}]}, "ground_state": {"method": "r²SCAN", "program": "dft", "energy_above_hull_meV_per_atom": 17}, "notes_on_the_results": {"notes": ["The values with spin–orbit coupling rest on a further run, with no atom moved and the spins started along c. All the others leave it out. A first run with the coupling lost most or all of the spin moments, or their order, so the values with it are from a repeat, which started from larger moments and ended lower in energy.", "By their coarse meshes of k-points, the list's energies can be several meV off.", "The polarisation is averaged over about 0.1 eV, and is negative since it favours the minority spin.", "The magnetic order is undecided, since the lowest states are too close to rank with confidence. The values are for one of them. DFT often gives a metal weak moments that the real one lacks, so this one's may not be real.", "No state is clearly lower than this one, of those found from nine collinear starts. The list's distances and energies, per Hf, are from rougher runs with fewer k-points, on the structure relaxed from parallel spins. With the full k-points, and relaxed only where that promised a gain, the best other state, which has no moments, lies 0.1 meV per Hf higher. One rougher run, whose opposed spins are slight within the atomic spheres, ended 0.9 meV per Hf above parallel spins, and isn't counted among the other states.", "Its states at the Fermi level have no value with spin–orbit coupling, since the ground state and the further runs with it and without it don't all have the same net moment, which may or may not be the coupling's doing."]}}